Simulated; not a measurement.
{"formula": "Sr3GaSb3", "space_group": "Cmce", "property": "orbital make-up of the electronic states", "method": {"name": "r²SCAN+rVV10, with Löwdin's projections of the states", "program": "our DFT code", "known_error": "In our tests on 61 crystals, our DFT code and VASP agreed within 0.05 eV on a centre and 1 point on a share nine times in ten, but another choice of orbitals often changes a share by 10 to 60% of itself, and typically moves a centre by 0.1 eV, or by 0.3 for an early metal's d and 0.7 for a metal's p."}, "notes": ["Our DFT code projects the states on free atoms' orbitals, made orthogonal by Löwdin's method, and our own script averages over energy, so counts and shares are approximate.", "A shell's centre is the mean energy of the middle 80% of its filled states, over all its element's atoms, and its marks are the means around their 10% and 90% points. Its count includes its share of the bonds, so a formally empty shell has one too.", "Energies are from the valence-band top, and states are counted down to −17 eV. A shell may have gaps between its marks, so its centre is a mean and needn't be a level. Weight in a distant band can pull a mark far out, and the centre too.", "The shares of the highest filled and the lowest empty state are means over any states that are degenerate with them. Those within 0.3 eV can differ, since a flatter band nearby can outweigh that state.", "The rest of the states lies in shells that aren't named, such as most elements' outer s, or in no orbital, as between the atoms. Most metals' empty p shells aren't projected on, so their neighbours' counts and shares take in part of that weight.", "The empty d shell of Sr is projected on for the shares, and not for the counts.", "The d shell of Sr is wide enough to take in part of the neighbours' states, so its weight in the filled states can be too high.", "These states are calculated without spin–orbit coupling, which would split Sb 5p, and could mix or swap the make-up of the band edges.", "The remaining notes are on the crystal's structure and ground state.", "The ground state's band edges weren't searched for again with spin–orbit coupling, so its gap with that may be too wide. The ground state's two gaps alone don't show whether spin–orbit coupling has inverted the bands.", "With spin–orbit coupling a gap in r²SCAN+rVV10 is usually too narrow, unless the bands are inverted, so it needn't be nearer the real one than the gap without."], "caution": "The crystal's structure or ground state is in some doubt; see the notes after the results.", "values": {"filled_shells": {"Ga 4s": {"electrons_per_atom": 1.2, "centre_eV": -7.15, "lower_mark_eV": -10.4, "upper_mark_eV": -4.8}, "Ga 4p": {"electrons_per_atom": 2.2, "centre_eV": null, "lower_mark_eV": null, "upper_mark_eV": -1.8}, "Sb 5s": {"electrons_per_atom": 1.7, "centre_eV": -8.63, "lower_mark_eV": -9.9, "upper_mark_eV": -5.6}, "Sb 5p": {"electrons_per_atom": 4.4, "centre_eV": -1.66, "lower_mark_eV": -3.8, "upper_mark_eV": -0.6}}, "shares_within_0.3_eV_of_the_valence_band_top_percent": {"Sb 5p": 86, "Sr 4d": 10, "Ga 4p": 1, "the rest": 2}, "shares_within_0.3_eV_of_the_conduction_band_bottom_percent": {"Sr 4d": 49, "Sb 5p": 28, "Ga 4s": 12, "Ga 4p": 2, "Sb 5s": 1, "the rest": 7}, "shares_of_the_highest_filled_state_percent": {"Sb 5p": 92, "Sr 4d": 4, "the rest": 3}, "shares_of_the_lowest_empty_state_percent": {"Sr 4d": 54, "Sb 5p": 25, "Ga 4s": 13, "Sb 5s": 1, "Ga 4p": 1, "the rest": 7}}, "structure": {"cell": {"a": 20.444, "b": 6.862, "c": 13.488}, "sites": [["Sr", "8f", 0, 0.1953, 0.1432], ["Sr", "16g", 0.175, 0.202, 0.872], ["Ga", "8d", 0.4122, 0, 0], ["Sb", "8f", 0, 0.2093, 0.3915], ["Sb", "16g", 0.1612, 0.2149, 0.6237]], "relaxed_in": "r²SCAN+rVV10", "starting_structure": "a calculated one from the Alexandria database"}, "ground_state": {"method": "r²SCAN+rVV10", "program": "our DFT code", "energy_above_hull_meV_per_atom": 5, "magnetic_order": "none"}, "notes_on_the_results": {"notes": ["Part of Ga 4p lies far down, among the s bands, which pull its lower mark down to −9.0 eV, and can pull its centre too, which comes out at −4.26 eV, so neither is given as a value.", "The remaining notes are on the crystal's structure and ground state.", "The crystal lies 5 meV per atom above another structure of this formula, a measured one (COD 7222863) in space group P2_1/c.", "In r²SCAN+rVV10, a gap as narrow as this crystal's is often half the real one, or less."]}, "run_times": {"this_property": ["Our DFT code, r²SCAN+rVV10 single point with density of states, 2 runs (28 atoms, 75 k-points, 405-point k-mesh for the density of states): 2.6 to 4.5 min each on 16 vCPUs.", "Of these, the runs added for the analysis of the shells (methods run: r²SCAN+rVV10) used 42 vCPU-minutes.", "Of these, the runs added for the analysis of the band edges (methods run: r²SCAN+rVV10) used 73 vCPU-minutes.", "A calculation may also rest on runs that weren't added for it."]}}